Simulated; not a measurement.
{"formula": "BaMgIrAl2", "space_group": "P4/mmm", "property": "orbital make-up of the electronic states", "method": {"name": "r²SCAN, with Löwdin's projections of the states", "program": "our DFT code", "known_error": "In our tests on 61 crystals, our DFT code and VASP agreed within 0.05 eV on a centre and 1 point on a share nine times in ten, but another choice of orbitals often changes a share by 10 to 60% of itself, and typically moves a centre by 0.1 eV, or by 0.3 for an early metal's d and 0.7 for a metal's p."}, "notes": ["Our DFT code projects the states on free atoms' orbitals, made orthogonal by Löwdin's method, and our own script averages over energy, so counts and shares are approximate.", "A shell's centre is the mean energy of the middle 80% of its filled states, over all its element's atoms, and its marks are the means around their 10% and 90% points. Its count includes its share of the bonds, so a formally empty shell has one too.", "Energies are from the Fermi level, and states are counted down to −12 eV, or −17 for Ba 5p and Al 3p. A shell may have gaps between its marks, so its centre is a mean and needn't be a level. Weight in a distant band can pull a mark far out, and the centre too.", "Densities of states are of both spins, and are converged to about 5%, except beside narrow peaks and in dips. Those at the Fermi level are averaged over about 0.1 eV, so beside a steep edge they take in its tail.", "The rest of the states lies in shells that aren't named, such as most elements' outer s, or in no orbital, as between the atoms. Most metals' empty p shells aren't projected on, so their neighbours' counts and shares take in part of that weight.", "The empty d shell of Ba is projected on for the shares, and not for the counts.", "The d shell of Ba is wide enough to take in part of the neighbours' states, so its weight at the Fermi level can be too high.", "These states are calculated without spin–orbit coupling, which would split Ba 5p and Ir 5d."], "caution": "The crystal's structure or ground state is in some doubt; see the notes after the results.", "values": {"filled_shells": {"Ba 5p": {"electrons_per_atom": 5.9, "centre_eV": -14.11, "lower_mark_eV": -14.2, "upper_mark_eV": -13.7}, "Ir 5d": {"electrons_per_atom": 8.4, "centre_eV": -3.5, "lower_mark_eV": -4.7, "upper_mark_eV": -2.6}, "Al 3p": {"electrons_per_atom": 2.5, "centre_eV": -2.85, "lower_mark_eV": -6.5, "upper_mark_eV": -0.7}}, "states_at_the_fermi_level_per_eV_per_atom": 0.33, "mean_states_per_eV_per_atom_in_ranges_from_the_fermi_level": {"−1.5 to 0 eV": 0.32, "−0.3 to 0 eV": 0.35, "0 to 0.3 eV": 0.38, "0 to 1.5 eV": 0.39}, "shares_at_the_fermi_level_percent": {"Ba 5d": 52, "Al 3p": 21, "Ir 5d": 18, "the rest": 9}, "states_at_the_fermi_level_per_eV_per_atom_of_its_element": {"Ba 5d": 0.85, "Ir 5d": 0.29, "Al 3p": 0.18}}, "structure": {"cell": {"a": 4.826, "c": 5.095}, "sites": [["Ba", "1a", 0, 0, 0], ["Mg", "1c", 0.5, 0.5, 0], ["Ir", "1d", 0.5, 0.5, 0.5], ["Al", "2e", 0, 0.5, 0.5]], "relaxed_in": "r²SCAN", "starting_structure": "a calculated one from the Alexandria database"}, "ground_state": {"method": "r²SCAN", "program": "our DFT code", "energy_above_hull_meV_per_atom": 23, "magnetic_order": "ferromagnetic"}, "notes_on_the_results": {"notes": ["Within 1.5 eV of the Fermi level the density of states, per eV and atom and averaged over about 0.1 eV, is highest (0.58) at the upper end of that range. Within 1.5 eV of the Fermi level it is lowest (0.22) at −0.80 eV.", "The remaining notes are on the crystal's structure and ground state.", "DFT often gives a metal weak moments that the real one lacks, so this one's may not be real."]}, "run_times": {"this_property": ["Our DFT code, r²SCAN single point with density of states, 2 runs (5 atoms, 448 k-points, 2,548-point k-mesh for the density of states, spin-polarised): 17 to 21 s each on 16 vCPUs (AMD EPYC).", "Of these, the runs added for the analysis of the shells (methods run: r²SCAN) used 5.6 vCPU-minutes.", "Of these, the runs added for the analysis of the Fermi level (methods run: r²SCAN) used 4.5 vCPU-minutes.", "A calculation may also rest on runs that weren't added for it."]}}